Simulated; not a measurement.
{"formula": "BaAcPd2P2", "space_group": "P-3m1", "property": "Bader charges", "method": {"name": "r²SCAN, with Bader's analysis of the density", "program": "our DFT code", "known_error": "In our tests on over 100 crystals, our DFT code's and VASP's mean charges of an element differed by 0.01 e in the median, and by about 0.3 e at most, in perchlorates, where our DFT code's match a calculation with all the electrons."}, "notes": ["A Bader charge is not an oxidation state: in a salt it's usually smaller, and in an alloy it also counts how the atoms share the space.", "Our own script averages the atoms' charges, and gives any maximum of the density on a bond between two like atoms of a non-metal or metalloid to those atoms.", "Electrons between the atoms, as in an electride, count as an atom's unless the density has a maximum there.", "The values leave out spin–orbit coupling."], "values": {"mean_charges_e": {"Ba": 1.32, "Ac": 1.84, "Pd": -0.54, "P": -1.04}, "mean_basin_volumes_Å3": {"Ba": 26.0, "Ac": 23.8, "Pd": 22.2, "P": 24.0}}, "structure": {"cell": {"a": 4.293, "c": 8.897}, "sites": [["Ba", "1a", 0, 0, 0], ["Ac", "1b", 0, 0, 0.5], ["Pd", "2d", "1/3", "2/3", 0.2595], ["P", "2d", "1/3", "2/3", 0.7355]], "relaxed_in": "r²SCAN", "starting_structure": "a calculated one from the Alexandria database"}, "ground_state": {"method": "r²SCAN", "program": "our DFT code", "energy_above_hull_meV_per_atom": 0, "magnetic_order": "none"}, "run_times": {"this_property": ["Our DFT code, r²SCAN single point with Bader charges (6 atoms, 882 k-points): 46 s on 4 vCPUs (Intel Xeon)."]}}